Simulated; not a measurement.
{"formula": "MgSe", "space_group": "F-43m", "property": "point defect", "of": {"defect": "interstitial Li"}, "method": {"name": "r²SCAN+rVV10 supercell at one k-point, searched from several starting structures in PBEsol, corrected for its size, and set against HSE06's band edges", "program": "VASP 6.6.1, with our DFT code for the band edges and the permittivity, and pydefect 0.10.1 for the correction"}, "notes": ["Charges from +1 to −1 were calculated, in a supercell of 54 atoms whose images lie 12.6 Å apart. There, at one mean-value k-point, away from Γ, VASP relaxed eight defect structures with PBEsol, and then, with r²SCAN+rVV10, the best at each charge that the defect held. A relaxation stops, often at its first step in the second functional, once it is predicted to gain under 4 meV more in the first or 8 meV in the second, and that gain is counted. One that runs out of steps may have up to 50 meV left. The size correction (after Kumagai and Oba) uses a static permittivity of 6.6.", "Only its likeliest places were calculated, so a lower one may have been missed. Only the nearest neighbours are listed, so longer bonds may be left out. HSE06 often makes so wide a gap too narrow, by a few tenths of an eV or, in the widest, by over 2 eV, so levels may lie further from one edge or both than is given, and one just inside the true gap may be missed. The edges' error also passes into the formation energies of charged states, and of those with a shallow or localised carrier.", "The remaining notes are on the crystal's structure and ground state.", "The gap in r²SCAN+rVV10 is typically 20 to 30% too narrow, by our tests."], "structure": {"cell": {"a": 5.928}, "sites": [["Mg", "4a", 0, 0, 0], ["Se", "4c", 0.25, 0.25, 0.25]], "relaxed_in": "r²SCAN+rVV10", "starting_structure": "a calculated one from the Open Quantum Materials Database"}, "values": {"host_band_gap_eV": 3.67, "stable_charges": [1, 0], "transition_levels": [{"charges": "+1/0", "above_valence_band_eV": 3.6, "below_conduction_band_eV": 0.07, "kind": "shallow donor"}], "formation_energy_with_fermi_level_at_valence_band_top_eV": {"+1": -2.33, "0": 1.27}, "formation_energy_with_fermi_level_in_mid_gap_eV": -0.49, "growth_for_these_energies": {"favours_the_defect": "most", "chemical_potentials_from_elements_at_0_K_eV": {"Li": -0.68}, "in_equilibrium_with": ["elemental Mg", "solid Li₂Se from the Materials Project"]}}, "ground_state": {"method": "r²SCAN+rVV10", "program": "our DFT code", "energy_above_hull_meV_per_atom": 24, "magnetic_order": "none"}, "notes_on_the_results": {"notes": ["Aligned by the mean electrostatic potential, HSE06's valence-band top lies 0.34 eV below r²SCAN+rVV10's, and its conduction-band bottom 0.03 eV above r²SCAN+rVV10's, whose gap is 3.30 eV with the supercell's settings. Unless it is said below, a deep level stays put while those edges move, so its depth changes by that edge's shift.", "The level (+1/0) is shallow: no deeper state of its electron was found by a search that began in PBEsol, and a hydrogen-like model with a calculated band mass of 0.22 free-electron masses binds it by roughly 0.068 eV.", "At a charge of +1, it has 4 Se at 2.52 Å and 1 Mg at 3.06 Å.", "From its element at 0 K, whatever else that would form, it costs 0.68 eV less.", "With the Fermi level less than 2.33 eV above the valence-band top its energy is below zero, so it would form until it had pushed the Fermi level back.", "The remaining notes are on the crystal's structure and ground state.", "The crystal lies 24 meV per atom above another structure of this formula, a measured one (COD 9008673) in space group Fm-3m."], "on_the_method": {"known_error": "This sort of defect wasn't checked systematically, but donors' levels deeper than 0.1 eV were 0.4 eV from measured ones on average, and anion vacancies' 0.6 eV; formation energies were 0.5 eV off for Schottky and Frenkel pairs, nearly all in halides, and a like calculation of neutral oxygen vacancies was 0.8 eV off."}}, "run_times": {"this_property": ["Our DFT code, r²SCAN single point, 2 runs (2 atoms): 3 s (9×9×9 k-mesh) and 4 s (6×6×6 k-mesh) on 4 vCPUs (AMD EPYC).", "Our DFT code, r²SCAN single point with band energies, 2 runs (2 atoms, 6×6×6 k-mesh): 3 s (bands at 45 k-points) and 5 s (bands at 2 k-points) on 4 vCPUs (AMD EPYC).", "Our DFT code, HSE06 single point with band energies (2 atoms, 5×5×5 k-mesh, bands at 2 k-points): 7 s on 16 vCPUs (AMD EPYC).", "Our DFT code, r²SCAN single point with band energies (2 atoms, 7×7×7 k-mesh, bands at 4 k-points): 3 s on 4 vCPUs (Intel Xeon 6975P-C).", "Our DFT code, r²SCAN DFPT Γ-point phonons, permittivity and Born charges with their ground state (2 atoms, 6×6×6 k-mesh, further k-points of its own for the field's response): 8 s on 4 vCPUs (Intel Xeon Platinum 8488C).", "pydefect, finite-size charge corrections, 8 runs: 2 to 3 s each on 4 vCPUs, summing to 18 s.", "Its runs, timed or not, include those on the perfect crystal, and any on an element, but not those behind its hull of competing phases."]}}